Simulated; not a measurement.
{"formula": "Li2HgPb5", "space_group": "Cmcm", "property": "core-level shift in X-ray photoemission", "of": {"line": "Li 1s", "reference": "lithium, in space group 229"}, "method": {"name": "r²SCAN without spin–orbit coupling, with a core electron lifted to the Fermi level on one atom in a supercell of 80 atoms, and the valence electrons relaxed (ΔSCF). Our own script subtracts the reference crystal's result", "program": "VASP 6.6.1", "known_error": "In our tests on 43 lines of metals it missed the measured shifts by 0.3 eV on average, and Pd's and Pt's in intermetallics were about 0.6 too high."}, "notes": ["A positive shift is a higher binding energy than the reference's. The initial-state part is from the level's depth in the ground state, and the screening part is positive where the hole is screened less well than in the reference. Satellites, vibrations and surfaces are left out.", "The level's depth is from the crystal's own cell, and the screening part from two runs of the supercell with the same settings, with the hole and without. There the hole's atom is a species of its own, and the others may have softer PAW files.", "The reference was calculated at its measured structure."], "values": {"binding_energy_from_the_fermi_level_eV": 55.4, "binding_energy_shift_eV": 0.7, "initial_state_part_eV": 0.39, "screening_part_eV": 0.31, "counted_from": "the Fermi level", "reference_counted_from": "the Fermi level"}, "structure": {"cell": {"a": 3.456, "b": 11.615, "c": 21.013}, "sites": [["Li", "8f", 0, 0.1745, 0.1551], ["Hg", "4c", 0, 0.7693, 0.25], ["Pb", "4c", 0, 0.5023, 0.25], ["Pb", "8f", 0, 0.0939, 0.6122], ["Pb", "8f", 0, 0.3675, 0.533]], "relaxed_in": "r²SCAN", "starting_structure": "a calculated one from the Alexandria database"}, "ground_state": {"method": "r²SCAN", "program": "our DFT code", "energy_above_hull_meV_per_atom": 39, "magnetic_order": "none"}, "run_times": {"this_property": ["VASP, r²SCAN ground state with its core levels, 2 runs: 23 s (1 atom, 22×22×22 k-mesh) and 13 min (16 atoms, 300 k-points) on 16 vCPUs (AMD EPYC).", "VASP, r²SCAN ΔSCF core-level binding energy from a ground state and a core-hole run, 2 runs: 53 s (27 atoms, 4×4×4 k-mesh) and 22 min (80 atoms, 16 k-points) on 16 vCPUs.", "Together these used 9.6 vCPU-hours.", "Its runs, timed or not, include those on its reference."]}}